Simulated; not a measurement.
{"material": "amorphous NbTaO₅ on InP", "family": "amorphous insulators on silicon, germanium and other cubic channels", "design": {"channel": "InP", "host": "Ta", "guest": "Nb", "share": 0.5, "nitrogen": 0}, "what": "one cell of amorphous NbTaO₅", "formula": "Nb14Ta14O70", "method": "Quenched from the melt with the learned potential PET-MAD, which also gave the vibrations, and relaxed with its cell in r²SCAN (our DFT code). The gap with vibrations is from one snapshot, so its difference from the gap at rest is noisy. A gap is at Γ. It passes over one filled level for every 20 anions, and up to as many empty ones that are spread over fewer than ten atoms. Our DFT code is version 0.2.0, and VASP is version 6.6.1, in our patched build r10. PET-MAD gives forces in two ways, as the gradient of its energy and by a quicker direct prediction, which needn't agree with it. This cell was quenched with the gradient, and the glasses in the method's own check against measurements with the direct forces. The optical permittivity is from r²SCAN in VASP.", "check_against_measurements": {"summary": "This method failed its check, against internal photoemission from one group on 12 channels and photoemission from seven groups on silicon. Between channels, a change in the insulator's conduction edge over the channel's valence edge was 0.68 eV off (root mean square), where 0.5 was allowed and predicting no change gives 0.70. A change of insulator was 0.69 eV off for electrons, against 0.64, and 0.87 for holes, against 0.92. Without silica, both were about twice as far off as predicting no change. Against internal photoemission, the conduction edges of insulators other than silica lay 0.5 eV too low on silicon, on average, and 0.5 eV too high on germanium. Barriers for holes were 0.7 eV too high on average, and Al₂O₃'s and HfO₂'s on silicon 0.9 to 2.3 eV too high. Nine of the alloy channels weren't compared, SiGe among them. The channel's gap, which the barrier for electrons subtracts, is unchecked, as are the density, the permittivity and the bonds.", "properties": {}}, "caveats": ["By our own rule, a cell is partly crystallised if its cations' strongest Bragg peak is over half a perfect crystal's. Glassy ones have 0.15 to 0.4 of it, and some lie between.", "The hybrid's gaps of these glasses can miss those of real films by about 2 eV either way. Silica's is 9.9 eV against a measured 8.9 (Afanas'ev and Stesmans, 2000)."], "quench_ps": 13.8, "partly_crystallised": false, "density_g_cm3": 5.307, "optical_permittivity_zz": 3.943, "gap_ev": {"r2scan": 3.552, "hse06": 4.596, "dielectric_dependent_pbe0": 5.395, "dielectric_dependent_pbe0_with_vibrations": 5.28}, "cations": {"Nb": {"anions_around": 5.357, "median_bond_angstrom": 1.944}, "Ta": {"anions_around": 5.5, "median_bond_angstrom": 1.957}}, "largest_force_left_ev_angstrom": 0.028, "structure_from_learned_potential": {"lattice_angstrom": [[11.652, 0.0, 0.0], [0.0, 11.652, 0.0], [0.0, 0.0, 11.652]], "sites_fractional": [["O", 0.6867, 0.5752, 0.6956], ["Nb", 0.689, 0.695, 0.2266], ["Nb", 0.2699, 0.3301, 0.1923], ["O", 0.56, 0.2376, 0.9221], ["Ta", 0.9686, 0.2572, 0.5634], ["Ta", 0.1472, 0.7817, 0.8986], ["O", 0.5718, 0.5858, 0.1903], ["O", 0.545, 0.5676, 0.5429], ["O", 0.5769, 0.8151, 0.1741], ["O", 0.9231, 0.3307, 0.4319], ["O", 0.7659, 0.7082, 0.0678], ["O", 0.5474, 0.7952, 0.8892], ["O", 0.454, 0.5918, 0.755], ["O", 0.9891, 0.6466, 0.1148], ["O", 0.3185, 0.1025, 0.4071], ["Ta", 0.676, 0.6707, 0.5448], ["O", 0.1708, 0.6213, 0.9311], ["O", 0.4348, 0.9593, 0.035], ["O", 0.7281, 0.347, 0.3112], ["Nb", 0.8489, 0.059, 0.9257], ["O", 0.9828, 0.0901, 0.2305], ["Ta", 0.528, 0.9541, 0.5708], ["O", 0.1523, 0.9205, 0.3765], ["O", 0.9227, 0.5893, 0.7207], ["O", 0.8831, 0.1249, 0.606], ["O", 0.3149, 0.7392, 0.8276], ["O", 0.9929, 0.5008, 0.317], ["O", 0.1845, 0.018, 0.1632], ["O", 0.4115, 0.6692, 0.0493], ["Ta", 0.4708, 0.7603, 0.7659], ["O", 0.7924, 0.5722, 0.2555], ["Ta", 0.2987, 0.0271, 0.7688], ["O", 0.5487, 0.2089, 0.3494], ["Ta", 0.1777, 0.86, 0.217], ["O", 0.8649, 0.3528, 0.6544], ["O", 0.7984, 0.2081, 0.8945], ["O", 0.8113, 0.7647, 0.5954], ["Ta", 0.6904, 0.3336, 0.9351], ["Nb", 0.8989, 0.791, 0.0825], ["O", 0.9927, 0.8042, 0.9468], ["O", 0.8037, 0.8301, 0.2381], ["Ta", 0.8125, 0.4767, 0.7399], ["Nb", 0.0862, 0.5787, 0.2183], ["O", 0.6002, 0.4727, 0.9764], ["Ta", 0.4817, 0.5177, 0.0704], ["O", 0.4752, 0.1101, 0.566], ["O", 0.202, 0.8112, 0.061], ["Nb", 0.189, 0.0441, 0.468], ["O", 0.4029, 0.3828, 0.7312], ["O", 0.2285, 0.0095, 0.6199], ["Ta", 0.6581, 0.2145, 0.2279], ["O", 0.0731, 0.1531, 0.4776], ["O", 0.2555, 0.2167, 0.079], ["O", 0.208, 0.9411, 0.8628], ["O", 0.6652, 0.7167, 0.3901], ["O", 0.8535, 0.9531, 0.0547], ["Ta", 0.5343, 0.0841, 0.9758], ["Nb", 0.8517, 0.9681, 0.6085], ["O", 0.2041, 0.4807, 0.1649], ["O", 0.5741, 0.7806, 0.631], ["O", 0.1077, 0.2775, 0.2165], ["O", 0.5156, 0.3466, 0.5431], ["O", 0.0056, 0.8663, 0.2015], ["O", 0.0902, 0.3131, 0.651], ["Nb", 0.4354, 0.82, 0.1107], ["O", 0.3328, 0.3059, 0.3355], ["Ta", 0.5363, 0.4552, 0.666], ["Nb", 0.2956, 0.5636, 0.8442], ["O", 0.6765, 0.0274, 0.9439], ["Nb", 0.8756, 0.9773, 0.2746], ["Nb", 0.0979, 0.1451, 0.1217], ["Nb", 0.2502, 0.321, 0.6984], ["O", 0.4253, 0.3927, 0.15], ["O", 0.3607, 0.4734, 0.9521], ["O", 0.8607, 0.9856, 0.7862], ["O", 0.873, 0.9718, 0.4288], ["Nb", 0.8328, 0.4568, 0.3639], ["O", 0.6897, 0.9735, 0.5836], ["O", 0.0422, 0.6613, 0.5131], ["Ta", 0.4313, 0.231, 0.4589], ["O", 0.78, 0.5359, 0.4902], ["O", 0.4116, 0.9079, 0.6964], ["O", 0.6511, 0.3784, 0.7579], ["O", 0.0985, 0.7515, 0.7466], ["Nb", 0.9812, 0.7216, 0.6321], ["O", 0.4926, 0.9054, 0.4358], ["O", 0.4342, 0.0694, 0.8437], ["O", 0.8192, 0.44, 0.894], ["O", 0.2446, 0.1828, 0.783], ["O", 0.2962, 0.2803, 0.5563], ["O", 0.7513, 0.0886, 0.2512], ["O", 0.2052, 0.4781, 0.7458], ["O", 0.7112, 0.2978, 0.0927], ["O", 0.3428, 0.8422, 0.2383], ["O", 0.1581, 0.702, 0.2825], ["O", 0.9994, 0.1214, 0.992], ["O", 0.5482, 0.1436, 0.1291], ["O", 0.9905, 0.8927, 0.6062]]}, "structure_after_r2scan": {"lattice_angstrom": [[11.729, -0.198, -0.174], [-0.198, 11.666, -0.311], [-0.174, -0.311, 11.343]], "sites_fractional": [["O", 0.6776, 0.5773, 0.7122], ["Nb", 0.6957, 0.6924, 0.2294], ["Nb", 0.2789, 0.3345, 0.1981], ["O", 0.5689, 0.2295, 0.9187], ["Ta", 0.9804, 0.2661, 0.5791], ["Ta", 0.1294, 0.7801, 0.8796], ["O", 0.5733, 0.5875, 0.1787], ["O", 0.5302, 0.5641, 0.5526], ["O", 0.5808, 0.8142, 0.1741], ["O", 0.9629, 0.3763, 0.4675], ["O", 0.763, 0.6973, 0.0611], ["O", 0.5223, 0.8113, 0.9095], ["O", 0.4491, 0.595, 0.7688], ["O", 0.9857, 0.6432, 0.0927], ["O", 0.3208, 0.1067, 0.391], ["Ta", 0.6622, 0.6643, 0.5509], ["O", 0.1507, 0.6196, 0.915], ["O", 0.4395, 0.9681, 0.0535], ["O", 0.7694, 0.3515, 0.3291], ["Nb", 0.8492, 0.0586, 0.9299], ["O", 0.9986, 0.0855, 0.2338], ["Ta", 0.5237, 0.9468, 0.571], ["O", 0.1513, 0.9286, 0.3715], ["O", 0.9101, 0.603, 0.7273], ["O", 0.8872, 0.1309, 0.6033], ["O", 0.302, 0.7422, 0.8237], ["O", 0.9983, 0.4928, 0.2845], ["O", 0.1933, 0.0144, 0.1586], ["O", 0.4047, 0.6581, 0.028], ["Ta", 0.4577, 0.7632, 0.771], ["O", 0.7985, 0.5836, 0.2746], ["Ta", 0.2942, 0.0213, 0.7684], ["O", 0.5677, 0.217, 0.3599], ["Ta", 0.1809, 0.858, 0.2095], ["O", 0.8731, 0.3563, 0.6721], ["O", 0.801, 0.2106, 0.9141], ["O", 0.7964, 0.767, 0.6065], ["Ta", 0.6944, 0.3346, 0.9406], ["Nb", 0.8987, 0.7814, 0.0708], ["O", 0.9749, 0.7999, 0.9221], ["O", 0.8052, 0.828, 0.2337], ["Ta", 0.8078, 0.4804, 0.7501], ["Nb", 0.0888, 0.5764, 0.1943], ["O", 0.5858, 0.4668, 0.9579], ["Ta", 0.4756, 0.5101, 0.0599], ["O", 0.4795, 0.1034, 0.5616], ["O", 0.1782, 0.8066, 0.0478], ["Nb", 0.19, 0.0608, 0.4598], ["O", 0.4175, 0.3723, 0.7509], ["O", 0.2279, 0.0184, 0.612], ["Ta", 0.6745, 0.2291, 0.2376], ["O", 0.0745, 0.1667, 0.4757], ["O", 0.2609, 0.216, 0.0784], ["O", 0.1941, 0.9386, 0.855], ["O", 0.6558, 0.7131, 0.3963], ["O", 0.8567, 0.9526, 0.0562], ["Ta", 0.5404, 0.081, 0.9798], ["Nb", 0.8487, 0.9737, 0.5974], ["O", 0.2133, 0.479, 0.1622], ["O", 0.5666, 0.7818, 0.6436], ["O", 0.1247, 0.2724, 0.2293], ["O", 0.514, 0.3474, 0.553], ["O", 0.0039, 0.8616, 0.1938], ["O", 0.098, 0.2973, 0.6869], ["Nb", 0.4485, 0.8168, 0.0937], ["O", 0.3487, 0.3157, 0.3451], ["Ta", 0.5375, 0.4588, 0.6821], ["Nb", 0.2893, 0.5684, 0.8553], ["O", 0.6786, 0.0231, 0.9441], ["Nb", 0.8793, 0.9824, 0.2595], ["Nb", 0.111, 0.1415, 0.1214], ["Nb", 0.2663, 0.3123, 0.714], ["O", 0.4323, 0.3889, 0.149], ["O", 0.3365, 0.4589, 0.9535], ["O", 0.8606, 0.9922, 0.7818], ["O", 0.8689, 0.9789, 0.4195], ["Nb", 0.8613, 0.4772, 0.3873], ["O", 0.6868, 0.9716, 0.5793], ["O", 0.9718, 0.6306, 0.4843], ["Ta", 0.4402, 0.2267, 0.4585], ["O", 0.7645, 0.5365, 0.5059], ["O", 0.398, 0.8992, 0.6868], ["O", 0.6592, 0.3742, 0.7562], ["O", 0.0921, 0.744, 0.7172], ["Nb", 0.956, 0.7165, 0.6164], ["O", 0.4851, 0.8911, 0.4322], ["O", 0.436, 0.0527, 0.8459], ["O", 0.8195, 0.4501, 0.9077], ["O", 0.2578, 0.1776, 0.8008], ["O", 0.2998, 0.2587, 0.5684], ["O", 0.768, 0.1048, 0.239], ["O", 0.2285, 0.4792, 0.7293], ["O", 0.7047, 0.3263, 0.1056], ["O", 0.3405, 0.8281, 0.2147], ["O", 0.1496, 0.7029, 0.2762], ["O", 0.004, 0.1204, 0.9919], ["O", 0.5612, 0.155, 0.1334], ["O", 0.978, 0.886, 0.5934]]}, "run_times": ["r²SCAN and HSE06 on the channel's crystal in our DFT code (8 atoms): 28 s on 16 vCPUs (AMD EPYC).", "melt and quench of the insulator on the channel with PET-MAD, 10 runs (233 atoms): 702 to 1,533 s each on 16 vCPUs (AMD EPYC, Intel Xeon).", "r²SCAN relaxation of the stack in our DFT code, 10 runs (233 atoms): 238 to 518 s each on 16 vCPUs (AMD EPYC, Intel Xeon).", "melt, quench and vibrations of the glass with PET-MAD, on its energy's gradient, 6 runs (98 atoms): 2,170 to 2,388 s each on 4 vCPUs (Intel Xeon).", "r²SCAN relaxation of the glass in our DFT code, 6 runs (98 atoms): 150 to 991 s each on 16 vCPUs (AMD EPYC, Intel Xeon).", "levels of the glass in our DFT code, once with HSE06 and twice with dielectric-dependent PBE0, 6 runs (98 atoms): 234 to 386 s each on 16 vCPUs (AMD EPYC)."]}